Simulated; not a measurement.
{"formula": "Y6IrSi2", "space_group": "P-62m", "property": "magnetic ground state among collinear orders", "method": {"name": "r²SCAN", "program": "dft", "known_error": "On metals with no moment on V to Ni or in an f shell in our tests, it told rightly whether a magnet has a net moment or is an antiferromagnet in 4 of 7, gave moments to 7 of 18 that have no magnetic order, and made weak magnets' moments several times too large. Its competing phases and elements may have used any of our builds. Put on one zero, their energies agreed within 0.13 meV per atom in nine of ten, but about one magnetic run in fifty ended in another state."}, "notes": ["The moments are spins alone, and a site's is that within a sphere whose radius is about 0.4 of its atom's shortest bond.", "A label such as Y1 counts that element's sites, in the structure's order.", "The values with spin–orbit coupling rest on a further run, with no atom moved and the spins started along c. All the others leave it out.", "The polarisation is averaged over about 0.1 eV.", "r²SCAN can give a metal moments that are too large, or that the real one lacks, and can choose the wrong order."], "caution": "Some of these results are doubtful; see the notes after them.", "values": {"magnetic_order": "ferromagnetic", "kind_of_order_is_decided_in_this_method": true, "net_moment_μB_per_formula_unit": 1.52, "magnetisation_T": 0.078, "site_moments_μB": {"Y1": 0.17, "Y2": 0.07, "Si": -0.06}, "spin_polarisation_at_fermi_level_percent": 72, "with_spin_orbit": {"sizes_of_spin_moments_μB": {"Y": 0.12}, "net_spin_moment_μB_per_formula_unit": 1.59}, "without_it_on_the_same_k_points": {"sizes_of_spin_moments_μB": {"Y": 0.12}, "net_spin_moment_μB_per_formula_unit": 1.59}, "list_of_orders": [{"order": "parallel spins", "energy_meV_per_magnetic_atom": 0}, {"order": "no moments", "energy_meV_per_magnetic_atom": 42}]}, "structure": {"cell": {"a": 7.817, "c": 4.274}, "sites": [["Y", "3f", 0.4049, 0, 0], ["Y", "3g", 0.7461, 0, 0.5], ["Ir", "1a", 0, 0, 0], ["Si", "2d", "1/3", "2/3", 0.5]], "relaxed_in": "r²SCAN", "starting_structure": "a calculated one from the Open Quantum Materials Database"}, "ground_state": {"method": "r²SCAN", "program": "dft", "energy_above_hull_meV_per_atom": 64}, "notes_on_the_results": {"notes": ["By their coarse meshes of k-points, the list's energies can be several meV off.", "This is the lowest state found from eight collinear starts. The list's distances and energies, per magnetic atom, are from rougher runs with fewer k-points, on the structure relaxed from parallel spins. With the two compared states relaxed and with the full k-points, the best other state lies 42 meV per magnetic atom higher. The atoms that count as magnetic here are half of the Y."]}}